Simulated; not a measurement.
{"formula": "LiMnP4O12", "space_group": "P1", "property": "magnetic ground state among collinear orders", "method": {"name": "r²SCAN+U (U = 1.7 eV on Mn)", "program": "dft", "known_error": "On oxides and halides with a U in our tests, it told rightly whether a magnet has a net moment or is an antiferromagnet in 158 of 184, missed measured ordered moments by 0.3 μB on average, and gave an order to 10 of 11 that really have none. Its competing phases and elements may have used any of our builds. Put on one zero, their energies agreed within 0.13 meV per atom in nine of ten, but about one magnetic run in fifty ended in another state."}, "notes": ["The moments are spins alone, and a site's is that within a sphere whose radius is about 0.4 of its atom's shortest bond.", "A label such as O3 counts that element's sites, in the structure's order.", "In our tests on oxides, the gap in r²SCAN with a U missed measured ones by 0.5 eV on average, and was about as often too wide as too narrow."], "caution": "Some of these results are doubtful; see the notes after them.", "structure": {"cell": {"a": 5.175, "b": 6.874, "c": 7.356, "alpha": 97.62, "beta": 102.68, "gamma": 108.95}, "sites": [["Li", "1a", 0.0016, 0.0079, -0.0045], ["Mn", "1a", 0.3671, 0.9891, 0.3842], ["P", "1a", 0.0217, 0.2802, 0.5184], ["P", "1a", 0.0435, 0.7095, 0.6292], ["P", "1a", 0.6937, 0.2695, 0.134], ["P", "1a", 0.7063, 0.6971, 0.2462], ["O", "1a", 0.0053, 0.8191, 0.7993], ["O", "1a", 0.0509, 0.4858, 0.6612], ["O", "1a", 0.2881, 0.2377, 0.5586], ["O", "1a", 0.2958, 0.8097, 0.5569], ["O", "1a", 0.428, 0.1585, 0.1934], ["O", "1a", 0.4412, 0.7402, 0.2005], ["O", "1a", 0.6757, 0.4903, 0.1024], ["O", "1a", 0.7514, 0.1607, 0.9715], ["O", "1a", 0.7593, 0.1027, 0.5211], ["O", "1a", 0.7626, 0.6419, 0.4506], ["O", "1a", 0.9662, 0.3428, 0.3159], ["O", "1a", 0.9699, 0.8724, 0.2346]], "relaxed_in": "r²SCAN+U (U = 1.7 eV on Mn)", "starting_structure": "a calculated one from the Alexandria database"}, "values": {"magnetic_order": "antiferromagnetic", "kind_of_order_is_decided_in_this_method": false, "net_moment_μB_per_formula_unit": 0.0, "site_moments_μB": {"Mn": [3.34, -3.34], "O3": [0.04, -0.04], "O6": [0.04, -0.04]}, "list_of_orders": [{"order": "the ground state's order (spins opposed in all of the Mn–Mn pairs at 5.18 Å, all at 6.87 Å and none at 7.36 Å)", "energy_meV_per_magnetic_atom": -0.4}, {"order": "spins opposed in all of the Mn–Mn pairs at 5.18 Å, all at 6.87 Å and all at 7.36 Å", "energy_meV_per_magnetic_atom": -0.4}, {"order": "parallel spins", "energy_meV_per_magnetic_atom": 0}, {"order": "spins opposed in none of the Mn–Mn pairs at 5.18 Å, none at 6.87 Å and all at 7.36 Å", "energy_meV_per_magnetic_atom": 0.0}]}, "ground_state": {"method": "r²SCAN+U", "program": "dft", "energy_above_hull_meV_per_atom": 22}, "notes_on_the_results": {"notes": ["By their coarse meshes of k-points, the list's energies can be several meV off.", "The lowest orders that were compared lie within 1 meV per magnetic atom of each other, so in this method the crystal would order only below about 10 K, if at all, unless other pairs of spins couple more strongly.", "Another structure of this formula, one from the Materials Project in space group Pbcn, lies 19 meV per atom below the crystal.", "The magnetic order is undecided, since the lowest states are too close to rank with confidence. One of them has a net moment of 4.0 μB per formula unit, and the values are for another. Spins are opposed in all of the Mn–Mn pairs at 5.18 Å and in all at 6.87 Å. The spins form alternating (1 −1 0) layers, 4.7 Å apart.", "This is the lowest state found from eight collinear starts. The list's distances and energies, per Mn, are from rougher runs with fewer k-points, on the structure relaxed from parallel spins. With the full k-points, and relaxed only where that promised a gain, this state lies 0.4 meV per Mn below parallel spins. Relaxing this order promised next to no gain, so its structure is the one to which the parallel start relaxed. In the rougher runs, an opposed order at 0.0 meV per Mn has a gap in r²SCAN+U that is 0.09 eV wider than parallel spins'. The list leaves out further states, from 0.0 up.", "The electrons with a U may settle in several states, and this is the lowest that a search found in this cell."]}}